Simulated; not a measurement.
{"series": "MeCpH* → (MeCp)* + H* (MeCpH is 1-methylcyclopentadiene, C6H8) (MeCp is methylcyclopentadienyl, C6H7), on the clean faces of conductors", "what_changes": "the face", "about": "These values are gathered from the members' own records, and the series may have further members that aren't given here. A pair of members is compared in the methods that have both. The methods disagree on it if two put it in opposite orders, each by more than any stated margin, and it's otherwise too close to tell if one is within that margin. Signs are counted likewise. A percentage is null where the mean size is within the margin. Agreement between methods doesn't show that they're right.", "quantities": [{"quantity": "the reaction's energy, in eV", "methods_and_checks": ["Plane-wave PAW DFT. rev-vdW-DF2 made the structures and vibrations, from starts that learned potentials proposed, and r²SCAN+rVV10, optB88-vdW and RPBE are single points on those structures. optB88-vdW is close kin to rev-vdW-DF2, so their agreement shows little, and RPBE has no dispersion, so it binds large fragments too weakly. A star marks what is adsorbed. Each fragment is alone in its cell on a clean face, where a film that grows is crowded and rough. Energies are electronic, with no zero-point energy unless they say so. Against 9 binding energies of H, O and small molecules on Ru, Rh and Ir, derived from measurements, the mean absolute error was 0.33 eV (29% of the mean size) in rev-vdW-DF2, 0.49 (43%) in r²SCAN+rVV10, 0.33 (29%) in optB88-vdW and 0.29 (25%) in RPBE. In rev-vdW-DF2, all of them were too strong. RPBE's error is mostly that of NH₃ and two alkanes, which it binds too weakly or not at all. In rev-vdW-DF2, 7 differences between them of over 0.2 eV (0.61 on average) were 25% off, and 100% had the right sign. So rev-vdW-DF2 missed our pass mark (0.2 eV and 25%, with differences under 50% off and 85% right in sign). Trends between faces are barely tested. No measured case had a halogen, a precursor or a large ligand, or was on Mo or a compound."], "members": [{"member": "Al₃Sc(111)", "rev-vdW-DF2": -0.81, "r²SCAN+rVV10": -0.78, "optB88-vdW": -0.82, "RPBE": -0.78}, {"member": "D0₂₃-ZrAl₃(110)", "rev-vdW-DF2": -0.31, "r²SCAN+rVV10": -0.39, "optB88-vdW": -0.29, "RPBE": -0.32}, {"member": "HfN(100)", "rev-vdW-DF2": -0.62, "r²SCAN+rVV10": -0.66, "optB88-vdW": -0.65, "RPBE": -0.66}, {"member": "HfSi(210)", "rev-vdW-DF2": -0.62, "r²SCAN+rVV10": -0.6, "optB88-vdW": -0.67, "RPBE": -0.66}, {"member": "Ir(100)", "rev-vdW-DF2": -0.72, "r²SCAN+rVV10": -0.86, "optB88-vdW": -0.66, "RPBE": -0.66}, {"member": "Ir(111)", "rev-vdW-DF2": -0.37, "r²SCAN+rVV10": -0.45, "optB88-vdW": -0.31, "RPBE": -0.28}, {"member": "Ir(211)", "rev-vdW-DF2": -0.31, "r²SCAN+rVV10": -0.39, "optB88-vdW": -0.22, "RPBE": -0.24}, {"member": "Pt(111)", "rev-vdW-DF2": -0.16, "r²SCAN+rVV10": -0.29, "optB88-vdW": -0.04, "RPBE": -0.02}, {"member": "PtSi(011)", "rev-vdW-DF2": 0.16, "r²SCAN+rVV10": 0.08, "optB88-vdW": 0.22, "RPBE": 0.09}, {"member": "Rh(100)", "rev-vdW-DF2": -0.74, "r²SCAN+rVV10": -0.82, "optB88-vdW": -0.7, "RPBE": -0.65}, {"member": "Rh(111)", "rev-vdW-DF2": -0.57, "r²SCAN+rVV10": -0.66, "optB88-vdW": -0.49, "RPBE": -0.51}, {"member": "Rh(211)", "rev-vdW-DF2": -0.28, "r²SCAN+rVV10": -0.34, "optB88-vdW": -0.21, "RPBE": -0.2}, {"member": "Ru(0001)", "rev-vdW-DF2": -0.69, "r²SCAN+rVV10": -0.73, "optB88-vdW": -0.62, "RPBE": -0.59}, {"member": "ScSi(010)", "rev-vdW-DF2": -1.09, "r²SCAN+rVV10": -1.17, "optB88-vdW": -1.14, "RPBE": -1.17}, {"member": "ZrSi₂(021)", "rev-vdW-DF2": -0.14, "r²SCAN+rVV10": -0.12, "optB88-vdW": -0.18, "RPBE": -0.29}], "agreement": {"margin": 0.05, "all methods but RPBE": {"on_each_member's_sign": {"agree": 14, "disagree": 0, "too_close_to_tell": 1}, "on_each_pair's_order": {"agree": 82, "disagree": 3, "too_close_to_tell": 20}}, "all methods": {"on_each_member's_sign": {"agree": 14, "disagree": 0, "too_close_to_tell": 1}, "on_each_pair's_order": {"agree": 79, "disagree": 6, "too_close_to_tell": 20}}, "r²SCAN+rVV10 against rev-vdW-DF2": {"on_each_member's_sign": {"agree": 15, "disagree": 0}, "on_each_pair's_order": {"agree": 91, "disagree": 1, "too_close_to_tell": 13}, "mean_difference": -0.0607, "mean_absolute_difference_as_percent_of_the_mean_size": 13.8, "mean_absolute_difference_in_changes_between_members_as_percent_of_their_mean_size": 15.2}, "optB88-vdW against rev-vdW-DF2": {"on_each_member's_sign": {"agree": 14, "disagree": 0, "too_close_to_tell": 1}, "on_each_pair's_order": {"agree": 86, "disagree": 0, "too_close_to_tell": 19}, "mean_difference": 0.0327, "mean_absolute_difference_as_percent_of_the_mean_size": 11.2, "mean_absolute_difference_in_changes_between_members_as_percent_of_their_mean_size": 17.3}, "RPBE against rev-vdW-DF2": {"on_each_member's_sign": {"agree": 14, "disagree": 0, "too_close_to_tell": 1}, "on_each_pair's_order": {"agree": 83, "disagree": 3, "too_close_to_tell": 19}, "mean_difference": 0.022, "mean_absolute_difference_as_percent_of_the_mean_size": 14.6, "mean_absolute_difference_in_changes_between_members_as_percent_of_their_mean_size": 25.6}}}, {"quantity": "the barrier, as the rise from the reactants to the highest of them, the top and the products, in eV", "methods_and_checks": ["Plane-wave PAW DFT. rev-vdW-DF2 made the structures and vibrations, from starts that learned potentials proposed, and r²SCAN+rVV10, optB88-vdW and RPBE are single points on those structures. optB88-vdW is close kin to rev-vdW-DF2, so their agreement shows little, and RPBE has no dispersion, so it binds large fragments too weakly. A star marks what is adsorbed. Each fragment is alone in its cell on a clean face, where a film that grows is crowded and rough. Energies are electronic, with no zero-point energy unless they say so. Against 15 barriers of small molecules on Ru, Rh, Ir and NiAl, derived from measurements (three are those of functionals that match molecular beams, one of them RPBE), the mean absolute error was 0.41 eV (46% of the mean size) in rev-vdW-DF2, 0.50 (55%) in r²SCAN+rVV10, 0.35 (39%) in optB88-vdW and 0.16 (18%) in RPBE. On average rev-vdW-DF2 put the 7 from the gas 0.56 eV (77%) too low, the 5 splittings on the surface 0.29 eV (31%) too low and the 3 recombinations 0.28 eV (22%) too high. In rev-vdW-DF2, 29 differences between them of over 0.2 eV (0.87 on average) were 58% off, and 86% had the right sign. So rev-vdW-DF2 missed our pass mark (0.2 eV and 25%, with differences under 50% off and 85% right in sign). RPBE met it. Trends between faces are barely tested. No measured case had a halogen, a precursor or a large ligand, or was on Mo or a silicide."], "members": [{"member": "Al₃Sc(111)", "rev-vdW-DF2": 0.28, "r²SCAN+rVV10": 0.29, "optB88-vdW": 0.34, "RPBE": 0.39}, {"member": "D0₂₃-ZrAl₃(110)", "rev-vdW-DF2": 0.87, "r²SCAN+rVV10": 0.86, "optB88-vdW": 0.97, "RPBE": 0.92}, {"member": "HfN(100)", "rev-vdW-DF2": 0.65, "r²SCAN+rVV10": 0.73, "optB88-vdW": 0.66, "RPBE": 0.55}, {"member": "HfSi(210)", "note": "The saddle's mode hardly changes the reacting C–H distance, so it's mainly another motion, such as a turn, a slide or an approach to the slab.", "rev-vdW-DF2": 0.56, "r²SCAN+rVV10": 0.63, "optB88-vdW": 0.52, "RPBE": 0.42}, {"member": "Ir(100)", "rev-vdW-DF2": 0.33, "r²SCAN+rVV10": 0.27, "optB88-vdW": 0.39, "RPBE": 0.36}, {"member": "Ir(111)", "rev-vdW-DF2": 0.58, "r²SCAN+rVV10": 0.53, "optB88-vdW": 0.69, "RPBE": 0.66}, {"member": "Ir(211)", "rev-vdW-DF2": 0.7, "r²SCAN+rVV10": 0.69, "optB88-vdW": 0.81, "RPBE": 0.79}, {"member": "Pt(111)", "rev-vdW-DF2": 0.7, "r²SCAN+rVV10": 0.75, "optB88-vdW": 0.71, "RPBE": 0.7}, {"member": "PtSi(011)", "rev-vdW-DF2": 1.29, "r²SCAN+rVV10": 1.4, "optB88-vdW": 1.28, "RPBE": 1.07}, {"member": "Rh(100)", "rev-vdW-DF2": 0.18, "r²SCAN+rVV10": 0.17, "optB88-vdW": 0.24, "RPBE": 0.24}, {"member": "Rh(111)", "rev-vdW-DF2": 0.32, "r²SCAN+rVV10": 0.28, "optB88-vdW": 0.42, "RPBE": 0.39}, {"member": "Rh(211)", "rev-vdW-DF2": 0.62, "r²SCAN+rVV10": 0.6, "optB88-vdW": 0.72, "RPBE": 0.78}, {"member": "Ru(0001)", "rev-vdW-DF2": 0.25, "r²SCAN+rVV10": 0.28, "optB88-vdW": 0.32, "RPBE": 0.31}, {"member": "ScSi(010)", "rev-vdW-DF2": 0.21, "r²SCAN+rVV10": 0.25, "optB88-vdW": 0.25, "RPBE": 0.23}, {"member": "ZrSi₂(021)", "rev-vdW-DF2": 0.77, "r²SCAN+rVV10": 0.85, "optB88-vdW": 0.79, "RPBE": 0.64}], "agreement": {"margin": 0.05, "all methods but RPBE": {"on_each_member's_sign": {"agree": 15, "disagree": 0}, "on_each_pair's_order": {"agree": 82, "disagree": 3, "too_close_to_tell": 20}}, "all methods": {"on_each_member's_sign": {"agree": 15, "disagree": 0}, "on_each_pair's_order": {"agree": 76, "disagree": 8, "too_close_to_tell": 21}}, "r²SCAN+rVV10 against rev-vdW-DF2": {"on_each_member's_sign": {"agree": 15, "disagree": 0}, "on_each_pair's_order": {"agree": 86, "disagree": 0, "too_close_to_tell": 19}, "mean_difference": 0.018, "mean_absolute_difference_as_percent_of_the_mean_size": 8.1, "mean_absolute_difference_in_changes_between_members_as_percent_of_their_mean_size": 18.2}, "optB88-vdW against rev-vdW-DF2": {"on_each_member's_sign": {"agree": 15, "disagree": 0}, "on_each_pair's_order": {"agree": 89, "disagree": 0, "too_close_to_tell": 16}, "mean_difference": 0.0533, "mean_absolute_difference_as_percent_of_the_mean_size": 10.8, "mean_absolute_difference_in_changes_between_members_as_percent_of_their_mean_size": 16.1}, "RPBE against rev-vdW-DF2": {"on_each_member's_sign": {"agree": 15, "disagree": 0}, "on_each_pair's_order": {"agree": 82, "disagree": 5, "too_close_to_tell": 18}, "mean_difference": 0.00933, "mean_absolute_difference_as_percent_of_the_mean_size": 15.9, "mean_absolute_difference_in_changes_between_members_as_percent_of_their_mean_size": 35.3}}}]}